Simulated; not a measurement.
{"material": "LaZn₅ on 6H-SiC(0001)", "family": "contacts to silicon carbide", "design": {"semiconductor": "6H-SiC", "face": "(0001)", "contact": "LaZn5"}, "name": "LaZn₅ on 6H-SiC(0001)", "semiconductor": "6H-SiC", "semiconductor_face": "(0001)", "contact": "LaZn5", "contact_structure": "relaxed from COD 2233312", "contact_space_group": "P6/mmm", "spin": "none, so any magnetic order is left out", "terminating_element": null, "segregated_element": null, "method": "Periodic cells of alternating semiconductor and contact, each with two interfaces and its own orientation of the contact, which takes the strain. The learned potential PET-MAD chose each cell's endings and arrangement. Our DFT code then relaxed all but the semiconductor's middle in r²SCAN (PAW, 480 eV). A barrier joins r²SCAN's Fermi level to the bulk's HSE06 band edges through the electrostatic potential in that middle, with spin–orbit coupling in the valence edge. It is the named face's, and the interface energy is the mean of that face's and the opposite one's. The interface energy is against the bulk semiconductor and the strained contact, whose strain energy is the learned potential's, at the chemical potentials given, which are in the middle of any range that is left free, and against the pure element for any added atoms. That with no reservoir has each cell at the potentials that favour it least, of those that the two crystals allow. A relaxation has settled once its forces are under 0.12 eV/Å and the next step promises under 0.03 eV, or once they are under 0.35 eV/Å and two steps have gained under 0.03 eV.", "check_against_measurements": {"summary": "This method failed its comparison with measurements on such contacts. Against 8 published barriers of cleanly laid or reacted contacts on bare 6H-SiC, it was 0.39 eV off (root mean square), and 0.18 eV too high on average. Seven more, on oxygen-covered 3C-SiC, were 0.71 eV too low. Over all 15, the difference between two contacts was 0.51 eV off, which is worse than the 0.41 eV of predicting none, and had the right sign in only 12 of 23 pairs that differ by 0.2 eV or more. Most compounds, and interface energies, are unchecked. The calculated gaps are 0.11 to 0.14 eV under the measured ones in Hara's thesis (Kyoto University). So these values are this method's, and aren't known to be a real contact's.", "properties": {}}, "notes": ["on this polar face the barrier is rough, as the potential's slope in the semiconductor's middle is followed in a straight line to the face", "every interface is clean and at 0 K; the search lets the outer 3 to 4 Å of each crystal mix, which for a reactive metal can take up most or all of the contact, as that may be only 11 Å thick", "the search is short and can miss the lowest arrangement, and the barriers have no image lowering or band bending", "the k-mesh is shifted to leave out the zone's centre, so states at a band's very edge aren't sampled; a negative barrier means that the Fermi level lies in the band, and its size is rough", "VASP supplied the band edges' small steps from the k-mesh to the true extrema, and the spin–orbit shift", "the search could add or remove outer atoms, so the element that meets the contact needn't be the one that usually ends this face"], "electron_barrier_eV": 0.88, "hole_barrier_eV": 2.03, "hse06_band_gap_eV": 2.91, "interface_energy_J_per_m2": 1.72, "interface_energy_with_no_reservoir_J_per_m2": 1.98, "values_are": "means over the cells", "cells_without_a_result": 0, "barrier_standard_error_eV": 0.19, "barrier_standard_error_is": "from the 0.27 eV by which such a contact's cells usually scatter", "chemical_potentials_against_the_elements_eV": {"Si": -0.36, "C": -0.36, "La": -1.05, "Zn": -0.21}, "cells": [{"contact_face": "(10-10)", "contact_strains_percent": [-1.8, -2.4], "area_angstrom2": 65.6, "formula": "C72La12Si72Zn48", "electron_barrier_eV": 1.02, "hole_barrier_eV": 1.89, "interface_energy_J_per_m2": 1.66, "rough_electron_barrier_at_the_opposite_face_eV": 1.76, "k_mesh": [6, 2, 1], "largest_force_eV_per_angstrom": 0.076, "relaxation_settled": true, "thickest_mixed_layer_angstrom": 0.0, "contact_atoms": 60, "contact_atoms_over_3.6_angstrom_from_the_semiconductors": 48, "structure_from_the_learned_potential": {"lattice_angstrom": [[0.0, 5.329, 0.0], [-12.307, 0.0, 0.0], [-4.569, 0.423, 39.664]], "species": ["Zn", "Zn", "Zn", "Zn", "Zn", "Zn", "Zn", "Zn", "Zn", "Zn", "Zn", "Zn", "La", "La", "Zn", "La", "Zn", "Zn", "C", "C", "C", "C", "C", "C", "C", "C", "Si", "Si", "Si", "Si", "Si", "Si", "Si", "Si", "C", "C", "C", "C", "C", "C", "C", "C", "Si", "Si", "Si", "Si", "Si", "Si", "Si", "Si", "C", "C", "C", "C", "C", "C", "C", "C", "Si", "Si", "Si", "Si", "Si", "Si", "Si", "Si", "C", "C", "C", "C", "C", "C", "C", "C", "Si", "Si", "Si", "Si", "Si", "Si", "Si", "Si", "C", "C", "C", "C", "C", "C", "C", "C", "Si", "Si", "Si", "Si", "Si", "Si", "Si", "Si", "C", "C", "C", "C", "C", "C", "C", "C", "Si", "Si", "Si", "Si", "Si", "Si", "Si", "Si", "C", "C", "C", "C", "C", "C", "C", "C", "Si", "Si", "Si", "Si", "Si", "Si", "Si", "Si", "C", "C", "C", "C", "C", "C", "C", "C", "Si", "Si", "Si", "Si", "Si", "Si", "Si", "Si", "C", "C", "C", "C", "C", "C", "C", "C", "Si", "Si", "Si", "Si", "Si", "Si", "Si", "Si", "Zn", "Zn", "Zn", "La", "La", "La", "Zn", "Zn", "Zn", "Zn", "Zn", "Zn", "Zn", "Zn", "Zn", "Zn", "Zn", "Zn", "La", "La", "La", "Zn", "Zn", "Zn", "Zn", "Zn", "Zn", "Zn", "Zn", "Zn", "Zn", "Zn", "Zn", "Zn", "Zn", "Zn", "La", "La", "La", "Zn", "Zn", "Zn"], "cartesian_positions_angstrom": [[-4.157, 5.226, -15.63], [-8.259, 5.222, -15.625], [-0.054, 5.21, -15.631], [-10.32, 3.868, -14.887], [-10.326, 1.233, -14.874], [-6.208, 3.882, -14.845], [-2.094, 3.869, -14.873], [-2.086, 1.229, -14.862], [-6.212, 1.185, -14.75], [-4.148, 2.5, -14.088], [-8.269, 2.517, -14.081], [-0.05, 2.589, -14.035], [-3.993, 5.155, -12.446], [-8.427, 5.174, -12.432], [-6.208, 2.742, -12.391], [-0.036, 5.262, -12.396], [-2.115, 2.528, -12.162], [-10.293, 2.533, -12.126], [-10.736, 0.939, -10.479], [-1.576, 0.935, -10.476], [-6.153, 3.506, -10.424], [-3.068, 3.537, -10.402], [-9.244, 3.547, -10.393], [-12.305, 3.619, -10.39], [-7.685, 0.852, -10.311], [-4.624, 0.845, -10.302], [-0.004, 1.848, -9.839], [-10.752, 4.467, -9.797], [-1.562, 4.461, -9.799], [-6.154, 1.72, -9.774], [-9.195, 1.776, -9.762], [-3.113, 1.767, -9.762], [-7.667, 4.395, -9.735], [-4.638, 4.39, -9.729], [-0.002, 1.784, -7.916], [-10.766, 4.465, -7.89], [-1.543, 4.461, -7.891], [-9.234, 1.777, -7.861], [-3.075, 1.775, -7.86], [-7.692, 4.417, -7.848], [-6.155, 1.77, -7.848], [-4.618, 4.414, -7.844], [-10.774, 2.675, -7.264], [-0.002, 0.016, -7.266], [-1.537, 2.673, -7.262], [-9.231, 0.002, -7.24], [-3.078, -0.0, -7.239], [-6.155, 5.323, -7.229], [-7.691, 2.646, -7.222], [-4.618, 2.643, -7.22], [-9.23, -0.001, -5.342], [-10.773, 2.67, -5.358], [-6.155, 5.322, -5.335], [-7.694, 2.659, -5.33], [-3.078, 5.327, -5.342], [-4.616, 2.658, -5.328], [-0.002, 0.008, -5.358], [-1.536, 2.67, -5.355], [-10.772, 4.444, -4.729], [-0.0, 1.782, -4.73], [-7.694, 4.437, -4.72], [-9.236, 1.777, -4.724], [-4.615, 4.436, -4.719], [-6.155, 1.77, -4.716], [-1.536, 4.444, -4.728], [-3.072, 1.776, -4.724], [-10.768, 4.441, -2.831], [0.0, 1.776, -2.831], [-7.692, 4.441, -2.831], [-9.23, 1.776, -2.831], [-4.615, 4.441, -2.831], [-6.153, 1.776, -2.831], [-1.538, 4.441, -2.831], [-3.077, 1.776, -2.831], [0.0, 3.553, -2.204], [-1.538, 0.888, -2.204], [-9.23, 3.553, -2.204], [-10.768, 0.888, -2.204], [-6.153, 3.553, -2.204], [-7.692, 0.888, -2.204], [-3.077, 3.553, -2.204], [-4.615, 0.888, -2.204], [0.0, 3.553, -0.317], [-1.538, 0.888, -0.317], [-9.23, 3.553, -0.317], [-10.768, 0.888, -0.317], [-6.153, 3.553, -0.317], [-7.692, 0.888, -0.317], [-3.077, 3.553, -0.317], [-4.615, 0.888, -0.317], [-9.23, 0.0, 0.314], [-10.768, 2.664, 0.314], [-6.153, 5.329, 0.314], [-7.692, 2.664, 0.314], [-3.077, 5.329, 0.314], [-4.615, 2.664, 0.314], [0.0, 0.0, 0.314], [-1.538, 2.664, 0.314], [-9.23, 0.0, 2.206], [-10.768, 2.664, 2.206], [-6.153, 5.329, 2.206], [-7.692, 2.664, 2.206], [-3.077, 5.329, 2.206], [-4.615, 2.664, 2.206], [0.0, 0.0, 2.206], [-1.538, 2.664, 2.206], [0.0, 3.553, 2.831], [-1.538, 0.888, 2.831], [-9.23, 3.553, 2.831], [-10.768, 0.888, 2.831], [-6.153, 3.553, 2.831], [-7.692, 0.888, 2.831], [-3.077, 3.553, 2.831], [-4.615, 0.888, 2.831], [-0.002, 3.553, 4.717], [-1.543, 0.888, 4.727], [-9.229, 3.553, 4.717], [-10.768, 0.892, 4.721], [-6.152, 3.554, 4.721], [-7.687, 0.888, 4.727], [-3.078, 3.554, 4.721], [-4.615, 0.89, 4.735], [-10.769, 4.442, 5.334], [-0.004, 1.778, 5.346], [-7.692, 4.437, 5.345], [-9.226, 1.777, 5.345], [-4.615, 4.436, 5.351], [-6.152, 1.785, 5.358], [-1.539, 4.437, 5.346], [-3.078, 1.785, 5.359], [-10.768, 4.442, 7.215], [-7.692, 4.436, 7.235], [-1.539, 4.436, 7.237], [-9.224, 1.777, 7.238], [-0.007, 1.777, 7.24], [-4.615, 4.432, 7.246], [-6.153, 1.794, 7.266], [-3.078, 1.794, 7.267], [-10.768, 2.67, 7.838], [-6.154, 0.007, 7.843], [-3.077, 0.007, 7.844], [-9.232, 5.32, 7.848], [-12.305, 5.321, 7.849], [-7.701, 2.671, 7.896], [-1.531, 2.671, 7.898], [-4.616, 2.667, 7.925], [-3.085, 0.017, 9.71], [-6.15, 0.017, 9.709], [-10.77, 2.663, 9.717], [-12.308, 5.298, 9.734], [-9.232, 5.298, 9.734], [-7.723, 2.669, 9.84], [-1.512, 2.668, 9.846], [-4.618, 2.658, 9.894], [-9.302, 1.715, 10.358], [-12.235, 1.714, 10.363], [-4.617, 4.505, 10.387], [-1.573, 4.495, 10.409], [-7.66, 4.495, 10.411], [-10.77, 4.422, 10.428], [-6.21, 1.733, 10.479], [-3.026, 1.733, 10.483], [-2.523, 0.294, 12.69], [-6.726, 0.301, 12.689], [-10.781, 0.39, 12.71], [-8.638, 3.018, 12.902], [-0.625, 3.008, 12.904], [-4.625, 2.865, 12.922], [-4.628, 0.226, 14.461], [-8.734, 0.347, 14.502], [-0.521, 0.339, 14.502], [-10.782, 1.672, 15.207], [-10.78, 4.312, 15.258], [-6.687, 4.298, 15.282], [-2.571, 4.296, 15.283], [-6.663, 1.624, 15.283], [-2.592, 1.621, 15.289], [-8.734, 2.956, 16.053], [-0.52, 2.959, 16.055], [-4.628, 2.98, 16.079], [-4.624, 0.314, 17.655], [-8.733, 0.3, 17.661], [-0.512, 0.301, 17.66], [-2.569, 2.964, 17.683], [-6.688, 2.964, 17.683], [-10.78, 2.974, 17.675], [-4.626, 2.975, 19.272], [-8.732, 2.963, 19.283], [-0.52, 2.964, 19.282], [-2.57, 4.305, 20.04], [-6.682, 4.306, 20.04], [-10.778, 4.306, 20.044], [-2.575, 1.638, 20.045], [-6.676, 1.638, 20.046], [-10.779, 1.637, 20.052], [-4.625, 0.3, 20.803], [-8.73, 0.311, 20.819], [-0.52, 0.308, 20.816], [-4.622, 2.967, 22.428], [-8.727, 2.981, 22.439], [-0.513, 2.978, 22.438], [-2.576, 0.313, 22.4], [-6.673, 0.311, 22.402], [-10.78, 0.301, 22.426]]}, "structure_relaxed_in_r2scan": {"lattice_angstrom": [[0.0, 5.329, 0.0], [-12.307, 0.0, 0.0], [-4.576, 0.401, 39.768]], "species": ["Zn", "Zn", "Zn", "Zn", "Zn", "Zn", "Zn", "Zn", "Zn", "Zn", "Zn", "Zn", "La", "La", "Zn", "La", "Zn", "Zn", "C", "C", "C", "C", "C", "C", "C", "C", "Si", "Si", "Si", "Si", "Si", "Si", "Si", "Si", "C", "C", "C", "C", "C", "C", "C", "C", "Si", "Si", "Si", "Si", "Si", "Si", "Si", "Si", "C", "C", "C", "C", "C", "C", "C", "C", "Si", "Si", "Si", "Si", "Si", "Si", "Si", "Si", "C", "C", "C", "C", "C", "C", "C", "C", "Si", "Si", "Si", "Si", "Si", "Si", "Si", "Si", "C", "C", "C", "C", "C", "C", "C", "C", "Si", "Si", "Si", "Si", "Si", "Si", "Si", "Si", "C", "C", "C", "C", "C", "C", "C", "C", "Si", "Si", "Si", "Si", "Si", "Si", "Si", "Si", "C", "C", "C", "C", "C", "C", "C", "C", "Si", "Si", "Si", "Si", "Si", "Si", "Si", "Si", "C", "C", "C", "C", "C", "C", "C", "C", "Si", "Si", "Si", "Si", "Si", "Si", "Si", "Si", "C", "C", "C", "C", "C", "C", "C", "C", "Si", "Si", "Si", "Si", "Si", "Si", "Si", "Si", "Zn", "Zn", "Zn", "La", "La", "La", "Zn", "Zn", "Zn", "Zn", "Zn", "Zn", "Zn", "Zn", "Zn", "Zn", "Zn", "Zn", "La", "La", "La", "Zn", "Zn", "Zn", "Zn", "Zn", "Zn", "Zn", "Zn", "Zn", "Zn", "Zn", "Zn", "Zn", "Zn", "Zn", "La", "La", "La", "Zn", "Zn", "Zn"], "cartesian_positions_angstrom": [[-4.15, 5.238, -15.614], [-8.256, 5.237, -15.612], [-0.049, 5.25, -15.586], [-10.317, 3.882, -14.931], [-10.317, 1.248, -14.876], [-6.201, 3.855, -14.909], [-2.088, 3.879, -14.93], [-2.087, 1.241, -14.862], [-6.205, 1.176, -14.778], [-4.148, 2.474, -14.076], [-8.26, 2.493, -14.08], [-0.048, 2.609, -14.065], [-4.012, 5.108, -12.426], [-8.398, 5.128, -12.416], [-6.21, 2.656, -12.362], [-0.036, 5.233, -12.34], [-2.111, 2.483, -12.167], [-10.284, 2.496, -12.143], [-10.74, 0.937, -10.486], [-1.574, 0.936, -10.478], [-6.155, 3.519, -10.425], [-3.063, 3.538, -10.414], [-9.253, 3.544, -10.41], [-12.307, 3.617, -10.375], [-7.682, 0.859, -10.322], [-4.626, 0.852, -10.312], [-0.004, 1.848, -9.825], [-10.752, 4.46, -9.774], [-1.564, 4.455, -9.775], [-6.153, 1.731, -9.769], [-9.197, 1.777, -9.761], [-3.115, 1.771, -9.758], [-7.666, 4.4, -9.725], [-4.642, 4.397, -9.718], [-0.003, 1.785, -7.91], [-10.765, 4.466, -7.876], [-1.544, 4.465, -7.877], [-9.233, 1.781, -7.865], [-3.077, 1.78, -7.862], [-7.695, 4.421, -7.848], [-6.154, 1.774, -7.854], [-4.616, 4.419, -7.844], [-10.772, 2.674, -7.259], [-0.001, 0.017, -7.256], [-1.54, 2.674, -7.257], [-9.231, 0.008, -7.237], [-3.079, 0.006, -7.236], [-6.156, 5.329, -7.233], [-7.69, 2.649, -7.224], [-4.618, 2.648, -7.222], [-9.23, 0.002, -5.342], [-10.773, 2.67, -5.354], [-6.155, 5.325, -5.34], [-7.694, 2.661, -5.333], [-3.078, 5.33, -5.341], [-4.615, 2.661, -5.331], [-0.001, 0.008, -5.352], [-1.535, 2.67, -5.353], [-10.771, 4.444, -4.726], [-0.001, 1.781, -4.726], [-7.694, 4.439, -4.719], [-9.234, 1.778, -4.722], [-4.615, 4.439, -4.718], [-6.154, 1.774, -4.717], [-1.537, 4.444, -4.725], [-3.074, 1.778, -4.721], [-10.768, 4.441, -2.831], [0.0, 1.776, -2.831], [-7.692, 4.441, -2.831], [-9.23, 1.776, -2.831], [-4.615, 4.441, -2.831], [-6.153, 1.776, -2.831], [-1.538, 4.441, -2.831], [-3.077, 1.776, -2.831], [0.0, 3.553, -2.204], [-1.538, 0.888, -2.204], [-9.23, 3.553, -2.204], [-10.768, 0.888, -2.204], [-6.153, 3.553, -2.204], [-7.692, 0.888, -2.204], [-3.077, 3.553, -2.204], [-4.615, 0.888, -2.204], [0.0, 3.553, -0.317], [-1.538, 0.888, -0.317], [-9.23, 3.553, -0.317], [-10.768, 0.888, -0.317], [-6.153, 3.553, -0.317], [-7.692, 0.888, -0.317], [-3.077, 3.553, -0.317], [-4.615, 0.888, -0.317], [-9.23, 0.0, 0.314], [-10.768, 2.664, 0.314], [-6.153, 5.329, 0.314], [-7.692, 2.664, 0.314], [-3.077, 5.329, 0.314], [-4.615, 2.664, 0.314], [0.0, 0.0, 0.314], [-1.538, 2.664, 0.314], [-9.23, 0.0, 2.206], [-10.768, 2.664, 2.206], [-6.153, 5.329, 2.206], [-7.692, 2.664, 2.206], [-3.077, 5.329, 2.206], [-4.615, 2.664, 2.206], [0.0, 0.0, 2.206], [-1.538, 2.664, 2.206], [0.0, 3.553, 2.831], [-1.538, 0.888, 2.831], [-9.23, 3.553, 2.831], [-10.768, 0.888, 2.831], [-6.153, 3.553, 2.831], [-7.692, 0.888, 2.831], [-3.077, 3.553, 2.831], [-4.615, 0.888, 2.831], [-0.002, 3.551, 4.716], [-1.544, 0.888, 4.727], [-9.23, 3.551, 4.716], [-10.769, 0.89, 4.719], [-6.153, 3.552, 4.719], [-7.687, 0.888, 4.727], [-3.078, 3.552, 4.719], [-4.615, 0.889, 4.738], [-10.769, 4.44, 5.332], [-0.005, 1.776, 5.342], [-7.691, 4.435, 5.34], [-9.227, 1.775, 5.341], [-4.615, 4.433, 5.346], [-6.153, 1.786, 5.357], [-1.54, 4.435, 5.34], [-3.078, 1.786, 5.357], [-10.769, 4.437, 7.211], [-7.69, 4.433, 7.229], [-1.542, 4.433, 7.229], [-9.227, 1.771, 7.232], [-0.004, 1.772, 7.232], [-4.616, 4.43, 7.24], [-6.156, 1.793, 7.267], [-3.076, 1.794, 7.267], [-10.769, 2.665, 7.834], [-6.152, 0.005, 7.839], [-3.079, 0.005, 7.839], [-9.231, 5.314, 7.842], [-12.308, 5.314, 7.842], [-7.71, 2.669, 7.894], [-1.521, 2.669, 7.895], [-4.616, 2.667, 7.927], [-3.089, 0.013, 9.7], [-6.143, 0.012, 9.7], [-10.769, 2.65, 9.709], [-12.312, 5.283, 9.728], [-9.227, 5.282, 9.728], [-7.732, 2.661, 9.844], [-1.5, 2.661, 9.846], [-4.617, 2.664, 9.905], [-9.315, 1.689, 10.378], [-12.222, 1.69, 10.379], [-4.615, 4.518, 10.415], [-1.589, 4.492, 10.394], [-7.644, 4.491, 10.394], [-10.77, 4.411, 10.425], [-6.215, 1.731, 10.462], [-3.019, 1.732, 10.463], [-2.534, 0.288, 12.667], [-6.714, 0.293, 12.669], [-10.779, 0.478, 12.606], [-8.639, 3.057, 12.858], [-0.615, 3.052, 12.86], [-4.623, 2.874, 12.881], [-4.627, 0.22, 14.492], [-8.757, 0.373, 14.49], [-0.494, 0.369, 14.491], [-10.78, 1.691, 15.225], [-10.779, 4.361, 15.296], [-6.682, 4.292, 15.253], [-2.571, 4.291, 15.254], [-6.673, 1.623, 15.245], [-2.579, 1.621, 15.246], [-8.74, 2.977, 16.027], [-0.512, 2.976, 16.029], [-4.626, 2.936, 16.057], [-4.626, 0.278, 17.666], [-8.723, 0.31, 17.673], [-0.528, 0.31, 17.671], [-2.566, 2.955, 17.692], [-6.686, 2.956, 17.692], [-10.777, 3.018, 17.701], [-4.626, 2.958, 19.31], [-8.73, 2.97, 19.336], [-0.52, 2.97, 19.332], [-2.576, 4.296, 20.083], [-6.674, 4.296, 20.085], [-10.778, 4.303, 20.083], [-2.571, 1.638, 20.078], [-6.68, 1.638, 20.078], [-10.778, 1.646, 20.107], [-4.625, 0.314, 20.81], [-8.726, 0.307, 20.83], [-0.524, 0.307, 20.826], [-4.625, 2.98, 22.482], [-8.722, 2.971, 22.509], [-0.528, 2.971, 22.504], [-2.58, 0.311, 22.448], [-6.669, 0.307, 22.452], [-10.778, 0.268, 22.471]]}}, {"contact_face": "(0001)", "contact_strains_percent": [-1.8, -1.8], "area_angstrom2": 24.6, "formula": "C27La4Si27Zn17", "electron_barrier_eV": 0.74, "hole_barrier_eV": 2.17, "interface_energy_J_per_m2": 1.78, "rough_electron_barrier_at_the_opposite_face_eV": 2.3, "k_mesh": [6, 6, 1], "largest_force_eV_per_angstrom": 0.078, "relaxation_settled": true, "thickest_mixed_layer_angstrom": 0.0, "contact_atoms": 21, "contact_atoms_over_3.6_angstrom_from_the_semiconductors": 15, "structure_from_the_learned_potential": {"lattice_angstrom": [[0.0, 5.329, 0.0], [-4.615, -2.664, 0.0], [0.631, 2.014, 37.963]], "species": ["Zn", "Zn", "Zn", "La", "Zn", "Zn", "C", "C", "C", "Si", "Si", "Si", "C", "C", "C", "Si", "Si", "Si", "C", "C", "C", "Si", "Si", "Si", "C", "C", "C", "Si", "Si", "Si", "C", "C", "C", "Si", "Si", "Si", "C", "C", "C", "Si", "Si", "Si", "C", "C", "C", "Si", "Si", "Si", "C", "C", "C", "Si", "Si", "Si", "C", "C", "C", "Si", "Si", "Si", "Zn", "Zn", "La", "Zn", "Zn", "Zn", "La", "Zn", "Zn", "Zn", "Zn", "Zn", "La", "Zn", "Zn"], "cartesian_positions_angstrom": [[-3.91, 2.298, -14.52], [-3.907, -0.373, -14.52], [-1.596, 3.638, -14.52], [-1.605, 0.977, -12.64], [-3.133, 3.624, -12.441], [-4.668, 0.962, -12.442], [-3.077, 3.549, -10.403], [-0.0, 3.55, -10.402], [-1.539, 0.886, -10.254], [-3.086, 1.778, -9.777], [-1.539, 4.432, -9.784], [-4.609, -0.888, -9.781], [-3.09, 1.781, -7.866], [-1.539, 4.427, -7.869], [-4.605, -0.882, -7.868], [-0.006, 0.002, -7.246], [-1.54, 2.659, -7.246], [-3.073, 0.0, -7.246], [-3.076, 0.0, -5.342], [-0.003, 0.0, -5.342], [-1.539, 2.662, -5.342], [-0.0, 1.776, -4.727], [-1.539, 4.44, -4.727], [-3.078, 1.776, -4.727], [0.0, 1.776, -2.831], [-1.538, 4.441, -2.831], [-3.077, 1.776, -2.831], [-1.538, 0.888, -2.204], [-3.077, -1.776, -2.204], [0.0, 3.553, -2.204], [-1.538, 0.888, -0.317], [-3.077, -1.776, -0.317], [0.0, 3.553, -0.317], [-3.077, 0.0, 0.314], [0.0, 0.0, 0.314], [-1.538, 2.664, 0.314], [-3.077, 0.0, 2.206], [0.0, 0.0, 2.206], [-1.538, 2.664, 2.206], [-1.538, 0.888, 2.831], [-3.077, -1.776, 2.831], [0.0, 3.553, 2.831], [-1.539, 0.887, 4.724], [-3.079, -1.774, 4.724], [0.002, 3.555, 4.724], [-0.006, 1.78, 5.347], [-1.54, 4.436, 5.347], [-3.072, 1.781, 5.347], [-3.066, 1.783, 7.244], [-0.008, 1.78, 7.244], [-1.54, 4.433, 7.245], [-3.079, 0.005, 7.847], [-4.613, 2.661, 7.846], [-1.536, 2.666, 7.902], [-4.614, 2.653, 9.722], [-3.089, 0.009, 9.723], [-1.538, 2.667, 9.884], [-1.554, -0.817, 10.4], [-4.563, -0.936, 10.403], [-3.112, 1.757, 10.448], [-2.43, 0.218, 12.656], [-4.085, -2.235, 12.657], [-1.018, 2.951, 12.982], [-0.955, 0.31, 14.906], [-3.274, -1.006, 14.909], [-3.284, 1.64, 14.922], [-0.965, 2.978, 17.074], [-4.046, 2.981, 17.071], [-2.5, 0.309, 17.072], [-0.966, 0.312, 19.198], [-3.275, -1.018, 19.198], [-3.272, 1.646, 19.194], [-0.966, 2.977, 21.294], [-4.043, 2.973, 21.337], [-2.506, 0.313, 21.337]]}, "structure_relaxed_in_r2scan": {"lattice_angstrom": [[0.0, 5.329, 0.0], [-4.615, -2.664, 0.0], [0.605, 2.06, 37.957]], "species": ["Zn", "Zn", "Zn", "La", "Zn", "Zn", "C", "C", "C", "Si", "Si", "Si", "C", "C", "C", "Si", "Si", "Si", "C", "C", "C", "Si", "Si", "Si", "C", "C", "C", "Si", "Si", "Si", "C", "C", "C", "Si", "Si", "Si", "C", "C", "C", "Si", "Si", "Si", "C", "C", "C", "Si", "Si", "Si", "C", "C", "C", "Si", "Si", "Si", "C", "C", "C", "Si", "Si", "Si", "Zn", "Zn", "La", "Zn", "Zn", "Zn", "La", "Zn", "Zn", "Zn", "Zn", "Zn", "La", "Zn", "Zn"], "cartesian_positions_angstrom": [[-3.866, 2.257, -14.533], [-3.864, -0.402, -14.54], [-1.56, 3.592, -14.532], [-1.544, 0.916, -12.644], [-3.082, 3.577, -12.421], [-4.626, 0.916, -12.42], [-3.093, 3.569, -10.399], [-0.015, 3.567, -10.399], [-1.555, 0.906, -10.284], [-3.094, 1.792, -9.769], [-1.553, 4.455, -9.773], [-4.628, -0.873, -9.77], [-3.095, 1.791, -7.866], [-1.548, 4.441, -7.868], [-4.616, -0.874, -7.867], [-0.01, 0.01, -7.243], [-1.547, 2.672, -7.244], [-3.084, 0.009, -7.244], [-3.08, 0.005, -5.342], [-0.007, 0.005, -5.343], [-1.544, 2.667, -5.343], [-0.004, 1.78, -4.726], [-1.543, 4.445, -4.725], [-3.081, 1.78, -4.725], [0.0, 1.776, -2.831], [-1.538, 4.441, -2.831], [-3.077, 1.776, -2.831], [-1.538, 0.888, -2.204], [-3.077, -1.776, -2.204], [0.0, 3.553, -2.204], [-1.538, 0.888, -0.317], [-3.077, -1.776, -0.317], [0.0, 3.553, -0.317], [-3.077, 0.0, 0.314], [0.0, 0.0, 0.314], [-1.538, 2.664, 0.314], [-3.077, 0.0, 2.206], [0.0, 0.0, 2.206], [-1.538, 2.664, 2.206], [-1.538, 0.888, 2.831], [-3.077, -1.776, 2.831], [0.0, 3.553, 2.831], [-1.542, 0.883, 4.726], [-3.082, -1.778, 4.726], [-0.001, 3.551, 4.728], [-0.008, 1.775, 5.344], [-1.543, 4.433, 5.344], [-3.075, 1.776, 5.344], [-3.074, 1.775, 7.242], [-0.012, 1.772, 7.243], [-1.546, 4.428, 7.243], [-3.086, -0.003, 7.85], [-4.62, 2.653, 7.848], [-1.541, 2.659, 7.896], [-4.627, 2.636, 9.728], [-3.1, -0.008, 9.732], [-1.544, 2.653, 9.864], [-1.569, -0.839, 10.408], [-4.583, -0.955, 10.406], [-3.113, 1.748, 10.432], [-2.393, 0.215, 12.671], [-4.077, -2.194, 12.673], [-0.993, 2.97, 12.987], [-0.944, 0.319, 14.927], [-3.267, -0.988, 14.929], [-3.267, 1.66, 14.957], [-0.949, 2.995, 17.066], [-4.03, 3.003, 17.09], [-2.49, 0.311, 17.09], [-0.955, 0.331, 19.2], [-3.264, -1.008, 19.204], [-3.262, 1.657, 19.2], [-0.954, 2.987, 21.301], [-4.027, 2.998, 21.323], [-2.495, 0.312, 21.323]]}}], "notes_on_the_results": {"notes": ["the search could add or remove atoms at the chemical potentials given, as if from a reservoir, and the interface energy includes what that gained; had the two crystals been their only source, with pure elements left over, the same cells would give 1.98 J/m², or less if those elements reacted in turn"]}, "run_times": ["structure search with the learned potential PET-MAD, 2 runs (75 to 204 atoms): 371 to 867 s each on 16 vCPUs (AMD EPYC).", "r²SCAN relaxation in our DFT code, 2 runs (75 to 204 atoms): 125 to 332 s each on 16 vCPUs (Intel Xeon).", "r²SCAN single point in our DFT code (204 atoms): 770 s on 16 vCPUs (AMD EPYC).", "r²SCAN single point in our DFT code (75 atoms): 68 s on 16 vCPUs (AMD EPYC)."]}